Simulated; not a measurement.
{"formula": "C4H12FeN10S4", "space_group": "P-1", "property": "relaxed structure and formation energy", "method": {"name": "r²SCAN+rVV10", "program": "dft", "known_error": "On molecular and organic crystals with hydrogen in our tests, none with a Hubbard U, it put 14 formation energies 0.1 eV per atom below their measured enthalpies, and made volumes 5% too small, on average. Its competing phases and elements may have used any of our builds. Put on one zero, their energies agreed within 0.13 meV per atom in nine of ten, but about one magnetic run in fifty ended in another state."}, "notes": ["The hull is built from a list of measured and predicted phases of these elements, in the same method. Most of those were relaxed by a learned potential and then loosely by DFT, which in a few left the potential's cell as it was.", "In our tests the cohesive energies of 22 transition metals missed by 0.4 eV per atom on average, and a compound carries its elements' errors in proportion.", "The formation energy leaves out zero-point energy, which matters with so much hydrogen, and in our tests those of compounds rich in N–H bonds lay 0.06 to 0.19 eV per atom below their measured enthalpies.", "The cohesive energy is relative to free atoms, and not to free molecules.", "An organic compound can lie far above the hull and still keep, since its bonds change only over high barriers.", "The groups are judged by their atoms' distances, and leave out bonds to metals.", "A label such as C1 counts that element's sites, in the structure's order.", "Our list of phases has no other structure of this formula, so none was compared.", "In a crystal of molecules, the gap in r²SCAN+rVV10 was typically 35 to 45% narrower than by G₀W₀ in our tests."], "caution": "Some of these results are doubtful; see the notes after them.", "values": {"formation_energy_eV_per_atom": -0.055, "energy_above_hull_meV_per_atom": 222, "cohesive_energy_eV_per_atom": 4.06, "band_gap_eV": 2.02, "gap_is_direct": false, "least_direct_gap_eV": 2.07, "density_g_per_cm3": 1.94, "volume_Å3_per_atom": 10.63, "magnetic_order": "none", "covalent_groups_of_non_metals_per_formula_unit": {"CH6N4S": 2, "CNS": 2}, "dimensions_of_bonding": 0, "is_polar": false, "nearest_neighbours_Å": {"N–H": 1.02, "C–N": 1.17, "C–S": 1.63, "Fe–N": 1.9}, "neighbours": {"Fe": "4 N (2 at 1.90 and 2 at 1.99 Å) and 2 S at 2.33 Å [FeN₄S₂ octahedron, angles 86 to 94°]", "C1": "2 N at 1.33 and 1.34 Å (117° apart) and 1 S at 1.71 Å", "C2": "1 N at 1.17 Å and 1 S at 1.63 Å (N–C–S 177°)", "N1": "2 H at 1.02 Å (108° apart) and 1 N at 1.40 Å", "N2 and N4": "1 H at 1.02 Å, 1 C at 1.33 to 1.34 Å and 1 N at 1.40 to 1.41 Å (C–N–N 118 to 121°)", "N3": "2 H at 1.03 Å (107° apart), 1 N at 1.41 Å and 1 Fe at 1.99 Å (N–N–Fe 116°)", "N5": "1 C at 1.17 Å and 1 Fe at 1.90 Å (C–N–Fe 177°)", "H1, H3 and H5": "1 N at 1.02 Å, facing 1 S at 2.53 to 2.71 Å (N–H···S 136 to 167°)", "H2, H4 and H6": "1 N at 1.02 to 1.03 Å, facing 1 S at 2.40 to 2.47 Å (N–H···S 148 to 158°)", "S1": "1 C at 1.71 Å and 1 Fe at 2.33 Å (C–S–Fe 96°)", "S2": "1 C at 1.63 Å"}, "lowest_mixture_of_other_formulas": [{"formula": "C3H6N6", "space_group": "P2_1/c", "share_of_atoms": 0.645, "formation_energy_eV_per_atom": -0.23}, {"formula": "(NH4)2S5", "space_group": "P2_1/c", "share_of_atoms": 0.194, "formation_energy_eV_per_atom": -0.3, "structure_is_from": "the Materials Project"}, {"formula": "FeS2", "space_group": "Pnnm", "share_of_atoms": 0.077, "formation_energy_eV_per_atom": -0.57, "structure_is_from": "the Materials Project"}, {"formula": "NH4FeS2", "space_group": "C2/m", "share_of_atoms": 0.052, "formation_energy_eV_per_atom": -0.474, "structure_is_from": "our own calculations"}, {"formula": "N2", "space_group": "P4_2/mnm", "share_of_atoms": 0.032, "formation_energy_eV_per_atom": -0.047, "structure_is_from": "the Materials Project"}], "energy_above_that_mixture_meV_per_atom": 222}, "measured": ["Measured at an unlisted temperature: a = 5.218 Å, b = 8.006 Å, c = 8.768 Å, α = 78.66°, β = 84.15° and γ = 88.89° (Xiang et al., Acta Crystallographica C, 2005; COD 2014770). The relaxed volume is 7.8% smaller. In the measured cell, the relaxed fractional coordinates put every atom but H within 0.21 Å of its measured place, and every H within 0.26 Å. A measured place of H is often rough, above all where it was found with X-rays, which hardly see H and put it too near the atom that it is bonded to. One Fe atom's 4 nearest N in the measured crystal lie at a mean of 2.15 Å, and in the relaxed one the same atoms lie at a mean of 1.95 Å. One Fe atom's 2 nearest S in the measured crystal lie at a mean of 2.57 Å, and in the relaxed one the same atoms lie at a mean of 2.33 Å. Either the calculation or the measurement may be at fault, since published coordinates are often much less sure than the cell.", "Measured: volume 11.52 Å³/atom (273 K, diffraction)."], "structure": {"cell": {"a": 5.164, "b": 7.783, "c": 8.396, "alpha": 78.96, "beta": 84.48, "gamma": 87.22}, "sites": [["Fe", "1a", 0, 0, 0], ["C", "2i", 0.1123, 0.8588, 0.6867], ["C", "2i", 0.3419, 0.6882, 0.1515], ["N", "2i", 0.0695, 0.6737, 0.5008], ["N", "2i", 0.093, 0.2207, 0.2293], ["N", "2i", 0.1986, 0.1728, 0.0818], ["N", "2i", 0.1951, 0.8102, 0.5458], ["N", "2i", 0.2143, 0.8103, 0.0965], ["H", "2i", -0.015, 0.7219, 0.3958], ["H", "2i", 0.1811, 0.3166, 0.2706], ["H", "2i", 0.2054, 0.58, 0.4784], ["H", "2i", 0.2126, 0.286, -0.0038], ["H", "2i", 0.3556, 0.864, 0.4787], ["H", "2i", 0.3851, 0.1269, 0.1006], ["S", "2i", 0.2612, 0.0185, 0.7558], ["S", "2i", 0.4682, 0.4748, 0.7725]], "relaxed_in": "r²SCAN+rVV10", "before_relaxation": {"source": "a measured one from the Crystallography Open Database", "space_group": "P-1", "cell": {"a": 5.218, "b": 8.006, "c": 8.768, "alpha": 78.66, "beta": 84.15, "gamma": 88.89}, "sites": [["Fe", "1a", 0, 0, 0], ["C", "2i", 0.1197, 0.8603, 0.6772], ["C", "2i", 0.3557, 0.6816, 0.1526], ["N", "2i", 0.0759, 0.6786, 0.4995], ["N", "2i", 0.0853, 0.221, 0.2442], ["N", "2i", 0.1998, 0.1825, 0.1019], ["N", "2i", 0.2054, 0.8123, 0.5438], ["N", "2i", 0.2314, 0.7958, 0.1009], ["H", "2i", 0.0179, 0.7264, 0.4051], ["H", "2i", 0.1681, 0.3011, 0.2831], ["H", "2i", 0.201, 0.6055, 0.4847], ["H", "2i", 0.2155, 0.2846, 0.0245], ["H", "2i", 0.339, 0.8686, 0.4831], ["H", "2i", 0.3669, 0.147, 0.119], ["S", "2i", 0.2746, 0.019, 0.7366], ["S", "2i", 0.4613, 0.4753, 0.7733]]}}, "notes_on_the_results": {"notes": ["DFT reaches this structure both by itself and after a learned potential has taken the relaxation's first steps. No distortion of lower symmetry was looked for, except any that an order of spins or orbitals brings, so the crystal may be unstable against one.", "Its volume ends 8% smaller than in the measured structure from which it began. The calculation leaves out thermal and zero-point expansion.", "An atom of Fe has a shortest bond of 1.90 Å, against 2.12 in the starting structure. So it may have ended in a lower spin state than the real crystal's, and then the structure, moments and gap aren't the real one's.", "The strongest bonds, judged by their lengths, form separate FeC₄N₁₀H₁₂S₄ groups, and the shortest contact between those is H–S at 2.40 Å. Between atoms other than H it is N–N at 2.83 Å.", "The formation energy is relative to ferromagnetic bcc Fe, graphite, N₂ molecules, H₂ molecules and orthorhombic S₈.", "The FeS₂ in the mixture lies 7 meV per atom below its usual form, which is in space group Pa-3 (COD 7700358).", "The relaxed crystal is itself among the listed phases, one from the Materials Project, and the Materials Project or the COD lists a sample in its space group.", "This is the lowest state found from five collinear starts. With the two compared states relaxed and with the full k-points, this state lies 88 meV per Fe below parallel spins.", "The band gap is indirect, from the zone-boundary point k = (0, 0, 0.5) to the zone-boundary point k = (0.5, 0.5, 0.5). The least direct gap lies at the zone-boundary point k = (0.5, 0.5, 0.5). Here k is in the reciprocal axes of the conventional cell."]}, "run_times": {"relaxation_and_ground_state": ["The learned potential PET-OMat, first guess at the structure, which DFT may not use (31 atoms): 16 s on 4 vCPUs (Intel Xeon).", "r²SCAN+rVV10 single point (31 atoms, 36 k-points, spin-polarised): 3 s on one H100 GPU.", "r²SCAN+rVV10 single point (31 atoms, 30 k-points, spin-polarised): 10 s on 16 vCPUs (Intel Xeon).", "r²SCAN+rVV10 relaxation, 13 runs: from 3 s (31 atoms, 60 k-points, 2 steps) to 9 s (62 atoms, 18 k-points, spin-polarised, 14 steps) on one H100 GPU, summing to 72 s.", "r²SCAN+rVV10 relaxation, 5 runs: from 17 s (31 atoms, 120 k-points, 2 steps) to 1.7 min (62 atoms, 32 k-points, spin-polarised, 13 steps) on 16 vCPUs, summing to 3.9 min.", "r²SCAN+rVV10 relaxation (31 atoms, 30 k-points, 14 steps): 49 s on 4 vCPUs (Intel Xeon 6975P-C).", "r²SCAN+rVV10 single point, 28 runs (light settings): from 5 s (31 atoms, 30 k-points) to 57 s (62 atoms, 75 k-points, spin-polarised) on 16 vCPUs, summing to 12 min.", "r²SCAN+rVV10 relaxation, 4 runs (spin-polarised): from 32 s (62 atoms, 60 k-points, 2 steps) to 3.1 min (62 atoms, 32 k-points, 15 steps) on 16 vCPUs, summing to 6.2 min.", "r²SCAN+rVV10 single point with band energies (31 atoms, 36 k-points, bands at 135 k-points): 3 s on one H100 GPU.", "r²SCAN+rVV10 single point with band energies, 2 runs (31 atoms, 36 k-points): 16 s (bands at 52 k-points) and 16 s (bands at 30 k-points) on 4 vCPUs (Intel Xeon 6975P-C).", "Together these used 6.0 vCPU-hours and 78 s of an H100."]}}